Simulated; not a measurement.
{"formula": "Ca2CeHfN4", "space_group": "P2/m", "property": "spin–orbit splittings at the band edges", "method": {"name": "r²SCAN with spin–orbit coupling", "program": "dft", "known_error": "In our tests on 11 semiconductors with no atom heavier than tellurium, r²SCAN's split-off energies were typically 5% under the measured ones (in Carrier and Wei, arXiv:cond-mat/0403409), while its gaps are usually too narrow, and its spin splittings have had only one test against measurement (Sakano et al., arXiv:1205.3005)."}, "notes": ["The bands, and so the gap, were made self-consistent with spin–orbit coupling, with no atom moved.", "The crystal has an inversion, which with time reversal keeps every level twofold, so no band's spins are split.", "Coordinates of k are in the reciprocal axes of the conventional cell.", "The remaining notes are on the crystal's structure and ground state.", "The gap in r²SCAN is typically 20 to 30% too narrow, by our tests."], "structure": {"cell": {"a": 5.942, "b": 3.415, "c": 5.965, "beta": 109.24}, "sites": [["Ca", "1a", 0, 0, 0], ["Ca", "1e", 0.5, 0.5, 0], ["Ce", "1f", 0, 0.5, 0.5], ["Hf", "1g", 0.5, 0, 0.5], ["N", "2m", 0.2568, 0, 0.7171], ["N", "2n", 0.2724, 0.5, 0.2834]], "relaxed_in": "r²SCAN", "starting_structure": "a calculated one from the Alexandria database"}, "values": {"r²SCAN_gap_without_the_coupling_eV": 1.12, "r²SCAN_gap_with_the_coupling_eV": 1.1, "valence_top_at": "zone-boundary point k = (0.5, 0.5, −0.5)", "conduction_bottom_at": "Γ", "valence_spin_splitting_meV": 0, "valence_spin_splitting_coefficient_α_eV_Å": 0, "conduction_spin_splitting_meV": 0, "conduction_spin_splitting_coefficient_α_eV_Å": 0}, "ground_state": {"method": "r²SCAN", "program": "dft", "energy_above_hull_meV_per_atom": 33, "magnetic_order": "none"}, "notes_on_the_results": {"notes": ["Without the coupling, neither edge is a threefold level that lies clear of the other bands, so no split-off energy is given."]}, "run_times": {"this_property": ["r²SCAN+SOC single point with band energies (8 atoms, 80 k-points, with a search for the band edges over many further k-points): 12 s on 16 vCPUs (Intel Xeon)."]}}